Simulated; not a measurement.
{"series": "Rh(cod)(Cp)* → Rh(cod)* + (Cp)* (cod is 1,5-cyclooctadiene, C8H12) (Cp is cyclopentadienyl, C5H5) on Rh(111)", "what_changes": "the layer that covers the face", "about": "These values are gathered from the members' own records, and the series may have further members that aren't given here. A pair of members is compared in the methods that have both. The methods disagree on it if two put it in opposite orders, each by more than any stated margin, and it's otherwise too close to tell if one is within that margin. Signs are counted likewise. A percentage is null where the mean size is within the margin. Agreement between methods doesn't show that they're right.", "quantities": [{"quantity": "the top above the free molecule, in eV", "methods_and_checks": ["Plane-wave PAW DFT. rev-vdW-DF2 made the structures and vibrations, from starts that learned potentials proposed, and r²SCAN+rVV10, optB88-vdW and RPBE are single points on those structures. optB88-vdW is close kin to rev-vdW-DF2, so their agreement shows little. RPBE has no dispersion, so it binds large fragments too weakly, to the slab and to each other. A star marks what is adsorbed. Energies are electronic, with no zero-point energy unless they say so. PET-MAD ran with D3 dispersion. A covered cell keeps its whole layer, and no barrier to getting through that is counted. Against 15 barriers of small molecules on Ru, Rh, Ir and NiAl, derived from measurements (three are those of functionals that match molecular beams, one of them RPBE), the mean absolute error was 0.41 eV (46% of the mean size) in rev-vdW-DF2, 0.50 (55%) in r²SCAN+rVV10, 0.35 (39%) in optB88-vdW and 0.16 (18%) in RPBE. On average rev-vdW-DF2 put the 7 from the gas 0.56 eV (77%) too low, the 5 splittings on the surface 0.29 eV (31%) too low and the 3 recombinations 0.28 eV (22%) too high. In rev-vdW-DF2, 29 differences between them of over 0.2 eV (0.87 on average) were 58% off, and 86% had the right sign. So rev-vdW-DF2 missed our pass mark (0.2 eV and 25%, with differences under 50% off and 85% right in sign). RPBE met it. Trends between faces are barely tested. No measured case had a halogen, a precursor or a large ligand, or was on Mo or a silicide. That check is of clean faces. Among spectators only two values were checked, water's binding among O on Ru and CO's barrier to burning among O on Rh (with 0.44 of a layer, against the measured 0.5), and the mean absolute error was 0.18 eV (20% of the mean size) in rev-vdW-DF2, 0.33 (37%) in r²SCAN+rVV10, 0.18 (21%) in optB88-vdW and 0.27 (30%) in RPBE. These are too few for a pass."], "members": [{"member": "NH*, 6 in the cell, or 3.8 a nm²", "note": "On the lowest proposed path DFT couldn't converge this step's saddle, so the barrier is only an estimate, which may be too high or too low. Its own record lists doubts.", "r²SCAN+rVV10": -0.48, "optB88-vdW": -0.18, "RPBE": 1.42}, {"member": "O*, 8 in the cell, or 5.1 a nm²", "note": "The saddle's mode hardly changes the reacting Rh–C distance, so it's mainly another motion, such as a turn, a slide or an approach to the slab. Its own record lists doubts.", "rev-vdW-DF2": -0.96, "r²SCAN+rVV10": -1.36, "optB88-vdW": -1.05, "RPBE": 0.94}, {"member": "H*, 16 in the cell, or 10.2 a nm²", "note": "The saddle's mode hardly changes the reacting Rh–C distance, so it's mainly another motion, such as a turn, a slide or an approach to the slab. Its own record lists doubts.", "r²SCAN+rVV10": -1.0, "optB88-vdW": -0.64, "RPBE": 1.22}]}]}